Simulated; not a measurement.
{"formula": "Na2LuMoO4(PO4)", "space_group": "Ibca", "property": "point defect", "of": {"defect": "N on O's site", "site": ["O", "16f", 0.0387, 0.1296, 0.7701]}, "method": {"name": "r²SCAN supercell at one k-point, searched from several starting structures in PBEsol, relaxed in VASP, given its energies by single points in our DFT code, corrected for its size, and set against HSE06's band edges", "program": "VASP 6.6.1 for the supercells' structures, with our DFT code for their energies, our DFT code for the band edges and the permittivity, and pydefect 0.10.1 for the correction", "known_error": "Twenty-four acceptors' levels were 0.26 eV from measured ones on average, and mostly too deep; formation energies were 0.5 eV off for Schottky and Frenkel pairs, nearly all in halides, and a like calculation of neutral oxygen vacancies was 0.8 eV off. All those tests but the oxygen vacancies' had VASP's energies for the supercells, and not our DFT code's. The cells weren't relaxed again in our DFT code, which would usually change the energies only slightly. A capture's relaxation and emission peak are more sensitive to that."}, "notes": ["The remaining notes are on the crystal's structure and ground state.", "In a wide-gap oxide of Ti, V, Nb, Ta, Mo or W, the gap in r²SCAN is typically 0 to 15% below the measured edge of absorption, by our tests."], "caution": "Some of these results are doubtful; see the notes after them.", "values": {"host_band_gap_eV": 5.71, "stable_charges": [3, 2, 1, 0, -1], "further_charges_may_be_stable": true, "transition_levels": [{"charges": "+3/+2", "above_valence_band_eV": null, "below_conduction_band_eV": null}, {"charges": "+2/+1", "above_valence_band_eV": 1.63, "below_conduction_band_eV": 4.08}, {"charges": "+1/0", "above_valence_band_eV": 2.32, "below_conduction_band_eV": 3.4}, {"charges": "0/-1", "above_valence_band_eV": 2.57, "below_conduction_band_eV": 3.14}], "formation_energy_with_fermi_level_at_valence_band_top_eV": {"+3": null, "+2": null, "+1": null, "0": 3.07, "-1": 5.64}, "formation_energy_with_fermi_level_in_mid_gap_eV": 2.78, "growth_for_these_energies": {"favours_the_defect": "most", "chemical_potentials_from_elements_at_0_K_eV": {"N": -1.03, "O": -3.14}, "in_equilibrium_with": ["the phases into which the crystal would decompose, in its place", "N₂ gas at 1000 K and 1 bar", "solid LuPO₄ from the Materials Project", "solid Na₂MoO₄ from the Materials Project", "solid Lu₅Mo₂O₁₂ (structure by analogy)", "solid NaMo₄O₆ from the Materials Project", "solid Na₃Lu(PO₄)₂ (structure by analogy)"]}, "unpaired_electrons": {"+3": null, "+2": null, "+1": null, "0": 1, "-1": 0}, "capture_of_a_carrier": {"charge_before": 0, "captures": "electron", "zero_phonon_line_eV": 3.14, "relaxation_energy_eV": 1.39, "mean_phonon_energy_meV": 75, "huang_rhys_factor": null, "classical_barrier_to_nonradiative_capture_eV": 0.56, "emission_peak_if_radiative_eV": 1.76, "emission_width_at_300_K_eV": 0.8}}, "structure": {"cell": {"a": 6.772, "b": 11.962, "c": 17.936}, "sites": [["Na", "16f", 0.0077, 0.0588, 0.1536], ["Lu", "8d", 0.25, 0.3207, 0], ["Mo", "8e", 0, 0.25, 0.3239], ["P", "8d", 0.25, 0.0676, 0], ["O", "16f", 0.0387, 0.1296, 0.7701], ["O", "16f", 0.0728, 0.1482, 0.0069], ["O", "16f", 0.214, 0.2278, 0.3802], ["O", "16f", 0.2402, 0.009, 0.5684]], "relaxed_in": "r²SCAN", "starting_structure": "a calculated one from the Materials Project"}, "ground_state": {"method": "r²SCAN", "program": "our DFT code", "energy_above_hull_meV_per_atom": 19, "magnetic_order": "none"}, "notes_on_the_results": {"notes": ["Charges from +3 to −1 were calculated, in a supercell of 104 atoms whose images lie 11.3 Å apart. There, at one mean-value k-point, away from Γ, VASP relaxed 21 defect structures with PBEsol, and then, with r²SCAN, the best at each charge that the defect held. A relaxation stops, often at its first step in the second functional, once it is predicted to gain under 4 meV more in the first or 8 meV in the second, and that gain is counted. One that runs out of steps may have up to 50 meV left. The size correction (after Kumagai and Oba) uses a static permittivity of 6 to 26 by axis. Of three sites it is on the one that is lowest at a charge of −1, by 0.09 and 0.46 eV in PBEsol. Its other charges were started only there, and on another site its levels may differ. Of the four sites that O has, only three were calculated.", "Aligned by the mean electrostatic potential, HSE06's valence-band top lies 0.80 eV below r²SCAN's, and its conduction-band bottom 0.37 eV above r²SCAN's, whose gap is 4.55 eV with the supercell's settings. Unless it is said below, a deep level stays put while those edges move, so its depth changes by that edge's shift.", "The formation energies and levels are from single points in our DFT code with r²SCAN, at the same k-point, on the structures that VASP relaxed: the perfect cell's and the defect's at charges of +3, +2, +1, 0 and −1. The elements' energies are our DFT code's too, as the chemical potentials are. The structures, the spins, the orbitals that decide which states count and the relaxation that follows a capture are VASP's. So are r²SCAN's own gap and band edges above, and the energy by which the perfect crystal traps a carrier, which therefore compares only roughly with the energies here.", "At a charge of −1, it has 1 Mo at 1.71 Å, where O had 1 Mo at 1.75 Å. At a charge of 0, with one unpaired electron and 68% of the atoms' spin on one N, it has 1 Mo at 1.84 Å, where O had 1 Mo at 1.75 Å. At a charge of +1, it has 1 O at 1.45 Å and 1 Mo at 1.88 Å, where O had 1 Mo at 1.75 Å, and lies 1.0 Å off the site, and one O atom has moved 1.1 Å towards the defect's site. At a charge of +2, with one unpaired electron and 63% of the atoms' spin on one N, it has 1 O at 1.36 Å, where O had 1 Mo at 1.75 Å (of which 1 Mo is now 2.05 Å away), and lies 0.9 Å off the site, and one O atom has moved 1.2 Å towards the defect's site. At a charge of +3, it has 2 O at 1.41 Å, where O had 1 Mo at 1.75 Å (of which 1 Mo is now 2.09 Å away), and lies 1.7 Å off the site, and 2 O atoms have moved 0.9 to 1.0 Å towards the defect's site.", "These energies put the crystal 19 meV per atom above its competing phases of other formulas, which is within the functional's error, so it is taken as level with them, which narrows the chemical potentials' range or fixes them.", "At a charge of 0 the defect can capture an electron from the conduction-band bottom, which frees 3.14 eV. The atoms then move, by 5.1 amu^½ Å in mass-weighted distance, and give 1.39 eV to phonons, so the emission peaks at 1.76 eV. Of that relaxation, 0.48 eV is the correction for the cell's size, mostly for the ions' polarisation beyond it. The motion and its forces are only those within the cell. By the forces that set off that motion, the phonons' mean energy is 75 meV, and so the Huang–Rhys factor is 19. That makes the band 0.76 eV wide at half its height in the cold, and 0.80 eV at 300 K. The two states' parabolas cross 0.56 eV up, which is the classical barrier to capture without light. Any error in HSE06's gap passes into these energies. Stiff modes rule the phonons' mean energy, and far softer ones the atoms' motion, so that Huang–Rhys factor can't be trusted. The electron is taken from its band's edge, though by this method it first traps itself in this crystal, by 1.40 eV, which would lower the zero-phonon line by as much. In our tests in GaN, this method's emission peaks were 0.15 to 0.9 eV too low.", "N₂ and O₂ are taken as no richer than at 1000 K and 1 bar, and all else is at 0 K. With the Fermi level near enough to the valence-band top, or less than 0.07 eV below the conduction-band bottom, its energy is below zero, so it would form until it had pushed the Fermi level back.", "The charge +2 came out stable by no more than this method's error, so it may not be stable at all. No charge more positive than +3 was calculated, though it may reach one, so a level may be missing, and the formation energy too high. Only the nearest neighbours are listed, so longer bonds may be left out. In such a compound of Mo, HSE06's gap may be too wide as well as too narrow, and the levels' depths err with it. The edges' error also passes into the formation energies of charged states, and of those with a shallow or localised carrier.", "With two or more holes, this defect may have a lower structure than the search found, since the atoms around it can then bond or move in more ways than were tried. So the values that this is likeliest to change aren't given, and the others are for the structures that were found."]}, "run_times": {"this_property": ["Our DFT code, r²SCAN single point (52 atoms, 16 k-points): 37 s on 4 vCPUs (Intel Xeon).", "Our DFT code, HSE06 single point with band energies (52 atoms, 16 k-points, bands at 2 k-points): 4.6 min on 32 vCPUs (Intel Xeon).", "Our DFT code, r²SCAN single point with band energies (52 atoms, 45 k-points, bands at 4 k-points): 22 s on 16 vCPUs (Intel Xeon).", "Our DFT code, r²SCAN DFPT Γ-point phonons, permittivity and Born charges with their ground state (52 atoms, 16 k-points, further k-points of its own for the field's response): 9.2 min on 16 vCPUs (Intel Xeon).", "pydefect, finite-size charge corrections, 24 runs: 2 to 3 s each on 4 vCPUs (AMD EPYC), summing to 62 s.", "Our DFT code, r²SCAN single point, 6 runs (104 atoms, 1 k-point): from 33 s (charged cell) to 4.9 min (spin-polarised) on 4 vCPUs (Intel Xeon), summing to 12 min.", "Its runs, timed or not, include those on the perfect crystal, and any on an element, but not those behind its hull of competing phases."]}}